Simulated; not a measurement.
{"formula": "NiF4", "space_group": "C2/m", "property": "electric field gradients and quadrupole couplings", "method": {"name": "r²SCAN+U+rVV10 (U = 2.4 eV on Ni)", "program": "our DFT code", "known_error": "In our tests on 74 crystals, none a known magnet or with a U, 83 quadrupole couplings lay typically 10% from the measured ones, but small ones can be far off, and in four salts with nearly degenerate d orbitals Fe's Mössbauer splittings were mostly 1.6 to 3 times too large."}, "notes": ["The gradients are for atoms at rest. Vzz is the tensor's principal value of largest size. A coupling is the size of eQVzz/h, for the isotope's tabulated quadrupole moment Q (Stone, IAEA, INDC(NDS)-0833, 2021). A site's number counts its element's sites in the structure's order.", "The gradient at Ni is less sure than the known error says. In our repeats of gradients over 0.3 × 10²¹ V/m² that passed our other checks, our DFT code's and VASP's sizes differed by over a quarter at 17 of 48 sites of Ni and 12 of 44 of Ir, against 4% of all others.", "The gradients are those of the magnetic state, whose order, uneven filling of the orbitals or slight distortion can give a site a gradient or an asymmetry that the structure's symmetry forbids. Where it makes a site's atoms differ, the largest is given. An NQR line leaves out the hyperfine field of that order, which would split it.", "The remaining notes are on the crystal's structure and ground state.", "In our tests on five chlorides and bromides, the gap in r²SCAN with a U was up to 1.5 eV too narrow. We have tested no fluoride, whose gap may be several eV too narrow.", "r²SCAN+U+rVV10 can choose the wrong magnetic order, or give one to a crystal that really has none."], "caution": "The crystal's structure or ground state is in some doubt; see the notes after the results.", "values": {"sites": {"Ni": {"Vzz_1e21_V_per_m2": 0.26, "asymmetry": 0.29, "Vzz_axis": "along c", "isotope": "61Ni", "quadrupole_coupling_size_MHz": 1.03, "highest_NQR_line_MHz": 0.523}, "F1": {"Vzz_1e21_V_per_m2": -4.58, "asymmetry": 0.03}, "F2": {"Vzz_1e21_V_per_m2": 62.2, "asymmetry": 0.0}}}, "structure": {"cell": {"a": 5.3, "b": 3.057, "c": 7.712, "beta": 98.38}, "sites": [["Ni", "2a", 0, 0, 0], ["F", "4i", 0.3063, 0, 0.873], ["F", "4i", 0.4612, 0, 0.5832]], "relaxed_in": "r²SCAN+U+rVV10 (U = 2.4 eV on Ni)", "starting_structure": "a calculated one from the Alexandria database"}, "ground_state": {"method": "r²SCAN+U+rVV10", "program": "our DFT code", "energy_above_hull_meV_per_atom": 140, "magnetic_order": "ferromagnetic", "kind_of_order_is_decided_in_this_method": false}, "notes_on_the_results": {"notes": ["By Löwdin's projections, Ni's d orbitals hold 8.20 electrons, and dxy + dx²−y² − (dxz + dyz)/2 − dz² is −0.09, with z along the axis of Vzz. These counts move charge from anions to cations, so they compare only between sites with like neighbours, and to about 0.03 electron. A positive imbalance makes Vzz more positive, but uneven p orbitals, which aren't counted, often outweigh it.", "The remaining notes are on the crystal's structure and ground state.", "Another structure of this formula, one built by analogy in space group I4_1md, lies 77 meV per atom below the crystal.", "The magnetic order is undecided, since the lowest states are too close to rank with confidence."]}, "run_times": {"this_property": ["Our DFT code, r²SCAN+U+rVV10 single point with electric field gradients (5 atoms, 576 k-points, spin-polarised): 62 s on 4 vCPUs (Intel Xeon).", "Our DFT code, r²SCAN+U+rVV10 single point (5 atoms, 576 k-points, spin-polarised): 50 s on 4 vCPUs (AMD EPYC).", "Together these used 7.5 vCPU-minutes."]}}